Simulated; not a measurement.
{"formula": "Sn3O4", "space_group": "P4_2/mbc", "property": "point defect", "of": {"defect": "C on O's site", "site": ["O", "8h", 0.1002, 0.6245, 0]}, "method": {"name": "HSE06 supercell at one k-point, with the atoms held where r²SCAN left them after a search in PBEsol, and corrected for its size", "program": "VASP 6.6.1, with our DFT code for the band gap and the permittivities, and pydefect 0.10.1 for the correction", "known_error": "Only two deep acceptors' levels were checked, which were 0.06 and 0.13 eV deeper than measured; it binds localised holes less deeply than our study in r²SCAN, by up to 2 eV in the widest gaps."}, "notes": ["Charges from 0 to −2 were calculated, in a supercell of 56 atoms whose images lie 10.7 Å apart. There, at one mean-value k-point, away from Γ, VASP relaxed twelve defect structures with PBEsol, and then, with r²SCAN, the best at each charge that the defect held. A relaxation stops, often at its first step in the second functional, once it is predicted to gain under 4 meV more in the first or 8 meV in the second, and that gain is counted. One that runs out of steps may have up to 50 meV left. The size correction (after Kumagai and Oba) uses a static permittivity of 11.0 to 14.0 by axis. Of three sites it is on the one that is lowest at a charge of −2, by 0.00 and 0.94 eV in PBEsol. Its other charges were started only there, and on another site its levels may differ.", "VASP then ran HSE06 on four of the defect's structures and on the perfect cell, with the atoms held. Those are the states that were stable in r²SCAN or might become so, and the hybrid hasn't tested any other charge. The valence-band top is the perfect cell's highest level, moved by r²SCAN's step from its k-point to the true top, and the gap of 2.4 eV is HSE06's by our DFT code. These values leave out spin–orbit coupling, which hardly changes the ground state's gap.", "Only the nearest neighbours are listed, so longer bonds may be left out.", "The remaining notes are on the crystal's structure and ground state.", "The gap in r²SCAN is typically 20 to 30% too narrow, by our tests."], "caution": "Some of these results are doubtful; see the notes after them.", "values": {"host_band_gap_eV": 2.36, "stable_charges": [0, -1, -2], "further_charges_may_be_stable": true, "transition_levels": [{"charges": "0/-1", "above_valence_band_eV": 0.73, "below_conduction_band_eV": 1.63}, {"charges": "-1/-2", "above_valence_band_eV": 1.23, "below_conduction_band_eV": 1.13}]}, "structure": {"cell": {"a": 8.679, "c": 6.221}, "sites": [["Sn", "4d", 0, 0.5, 0.25], ["Sn", "8h", 0.1482, 0.1657, 0], ["O", "8g", 0.3314, 0.8314, 0.25], ["O", "8h", 0.1002, 0.6245, 0]], "relaxed_in": "r²SCAN", "starting_structure": "a guess, made by putting other elements into another crystal's structure, and relaxing or resizing it with learned potentials"}, "ground_state": {"method": "r²SCAN", "program": "our DFT code", "energy_above_hull_meV_per_atom": 38, "magnetic_order": "none"}, "notes_on_the_results": {"notes": ["As the Fermi level rises through the gap, the defect's charge goes from 0 to −1, then −2. (0/−1) lies 0.73 eV above the valence-band top and 1.63 eV below the conduction-band bottom. (−1/−2) lies 1.23 eV above the valence-band top and 1.13 eV below the conduction-band bottom. No positive state was found to be stable in the gap.", "Counting from the valence-band top, the study from r²SCAN's energies, in the same gap, has (0/−1) unsettled at 0.69 eV; (−1/−2) at 1.41 eV. That study's energy at a charge of −1 isn't plain r²SCAN's, whose self-interaction tends to spread a carrier. The trapped hole's energy is taken from its orbital, as calculated in the same structure without that carrier.", "At a charge of −2, it has 4 Sn at 2.13 to 2.27 Å, where O had 3 Sn at 2.08 to 2.21 Å. At a charge of −1, with one unpaired electron and 53% of the atoms' spin on one Sn and one C, it has 4 Sn at 2.13 to 2.39 Å, where O had 3 Sn at 2.08 to 2.21 Å. At a charge of 0, it has 4 Sn at 2.13 to 2.43 Å, where O had 3 Sn at 2.08 to 2.21 Å, and lies 0.3 Å off the site.", "With self-interaction taken out, the study in r²SCAN traps a hole 1.41 eV from the valence-band top, at a charge of −1. Methods can differ by half an eV or more on such a carrier, even on one structure.", "No run was made at a positive charge, since the search stops where PBEsol shows no level of the defect's own for more holes, so such a state isn't ruled out.", "The remaining notes are on the crystal's structure and ground state.", "The crystal's relaxation began in space group Pbam with 28 atoms in the primitive cell, and ended within 0.03 Å of the higher symmetry of space group P4_2/mbc."]}, "run_times": {"this_property": ["Our DFT code, r²SCAN single point (28 atoms, 24 k-points): 21 s on 4 vCPUs (Intel Xeon).", "Our DFT code, r²SCAN single point (28 atoms, 72 k-points): 9 s on 16 vCPUs (Intel Xeon).", "Our DFT code, HSE06 single point with band energies (28 atoms, 36 k-points, bands at 1 k-point): 83 s on 32 vCPUs (Intel Xeon).", "Our DFT code, r²SCAN single point with band energies (28 atoms, 54 k-points, bands at 4 k-points): 8 s on 16 vCPUs (Intel Xeon).", "Our DFT code, r²SCAN DFPT Γ-point phonons, permittivity and Born charges with their ground state (28 atoms, 45 k-points, further k-points of its own for the field's response): 3.1 min on 16 vCPUs (Intel Xeon).", "pydefect, finite-size charge corrections, 25 runs: 2 to 3 s each on 4 vCPUs, summing to 64 s.", "Its runs, timed or not, include those on the perfect crystal, and the semilocal search for the defect's structures."]}}